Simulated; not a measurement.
{"series": "recombinative desorption, as the site changes (reaction: Br* + H* → HBr(g); crystal: Si; face: (001)-2×1; cover of the other sites: H; site's atoms: Si and Ge)", "what_changes": "the site", "about": "These values are gathered from the members' own records, and the series may have further members that aren't given here. A pair of members is compared in the methods that have both. The methods disagree on it if two put it in opposite orders, each by more than any stated margin, and it's otherwise too close to tell if one is within that margin. Signs are counted likewise. A percentage is null where the mean size is within the margin. Agreement between methods doesn't show that they're right.", "quantities": [{"quantity": "the largest rise on the whole way from the reactants to the products, any desorption included, in eV", "methods_and_checks": [{"for": ["at neighbouring atoms of two dimers in one row (Si–Br and Ge–H)"], "about": "Plane-wave PAW DFT on slabs in the DFT code, with no zero-point terms. A learned potential proposed the structures, r²SCAN+rVV10 converged them, and any other method is a single point on those. This sort of step missed our check against measurements. Against 6 measured barriers to the desorption of H₂ from Si, Ge and diamond, and of HCl and HBr from Ge, with zero-point terms added and the lowest of our mechanisms for each, r²SCAN+rVV10 was off by 0.33 eV on average (15% of their mean size), and too high in 4. On the same structures the error was 0.34 eV (15%) in HSE06-D3(BJ), 0.43 eV (19%) in rev-vdW-DF2, 0.49 eV (21%) in RPBE. Of 8 differences over 0.3 eV between those cases, r²SCAN+rVV10 had the right sign in 8, and was off by 0.63 eV (39%) on average. Most of the references rest on desorption peaks with an assumed prefactor, and are uncertain by about 15%. The largest misses, on diamond, are each for one mechanism. RPBE has no dispersion term, so can put a state that dispersion binds, as it does a large adsorbed molecule, far too high. The methods' agreement is therefore also counted without it."}, {"for": ["at the two atoms of one dimer (Si–Br and Ge–H)"], "about": "Plane-wave PAW DFT on slabs in the DFT code, with no zero-point terms. A learned potential proposed the structures, r²SCAN+rVV10 converged them, and any other method is a single point on those. This sort of step missed our check against measurements. Against 6 measured barriers to the desorption of H₂ from Si, Ge and diamond, and of HCl and HBr from Ge, with zero-point terms added and the lowest of our mechanisms for each, r²SCAN+rVV10 was off by 0.33 eV on average (15% of their mean size), and too high in 4. On the same structures the error was 0.34 eV (15%) in HSE06-D3(BJ), 0.43 eV (19%) in rev-vdW-DF2, 0.49 eV (21%) in RPBE. Of 8 differences over 0.3 eV between those cases, r²SCAN+rVV10 had the right sign in 8, and was off by 0.63 eV (39%) on average. Most of the references rest on desorption peaks with an assumed prefactor, and are uncertain by about 15%. The largest misses, on diamond, are each for one mechanism. RPBE has no dispersion term, so can put a state that dispersion binds, as it does a large adsorbed molecule, far too high. The methods' agreement is therefore also counted without it. A value “on a cluster” is a hybrid's on the slab, corrected to the named method on a cluster that is cut from it, and so isn't independent of that hybrid's."}], "members": [{"member": "at neighbouring atoms of two dimers in one row (Si–Br and Ge–H)", "note": "No saddle was found.", "r²SCAN+rVV10": 2.94, "HSE06-D3(BJ)": 3.0, "rev-vdW-DF2": 2.81, "RPBE": 2.44}, {"member": "at the two atoms of one dimer (Si–Br and Ge–H)", "note": "No saddle was found.", "r²SCAN+rVV10": 2.77, "CCSD(T) on a cluster": 2.8, "HSE06-D3(BJ)": 2.78, "rev-vdW-DF2": 2.45, "RPBE": 2.09, "ωB97M-V": 2.88}], "agreement": {"margin": 0.03, "all methods but RPBE and CCSD(T) on a cluster": {"on_each_member's_sign": {"agree": 2, "disagree": 0}, "on_each_pair's_order": {"agree": 1, "disagree": 0}}, "all methods": {"on_each_member's_sign": {"agree": 2, "disagree": 0}, "on_each_pair's_order": {"agree": 1, "disagree": 0}}, "HSE06-D3(BJ) against r²SCAN+rVV10": {"on_each_member's_sign": {"agree": 2, "disagree": 0}, "on_each_pair's_order": {"agree": 1, "disagree": 0}, "mean_difference": 0.035, "mean_absolute_difference_as_percent_of_the_mean_size": 1.2, "mean_absolute_difference_in_changes_between_members_as_percent_of_their_mean_size": 29.4}, "rev-vdW-DF2 against r²SCAN+rVV10": {"on_each_member's_sign": {"agree": 2, "disagree": 0}, "on_each_pair's_order": {"agree": 1, "disagree": 0}, "mean_difference": -0.225, "mean_absolute_difference_as_percent_of_the_mean_size": 7.9, "mean_absolute_difference_in_changes_between_members_as_percent_of_their_mean_size": 111.8}, "RPBE against r²SCAN+rVV10": {"on_each_member's_sign": {"agree": 2, "disagree": 0}, "on_each_pair's_order": {"agree": 1, "disagree": 0}, "mean_difference": -0.59, "mean_absolute_difference_as_percent_of_the_mean_size": 20.7, "mean_absolute_difference_in_changes_between_members_as_percent_of_their_mean_size": 105.9}}}, {"quantity": "the reaction energy, in eV", "methods_and_checks": [{"for": ["at neighbouring atoms of two dimers in one row (Si–Br and Ge–H)"], "about": "Plane-wave PAW DFT on slabs in the DFT code, with no zero-point terms. A learned potential proposed the structures, r²SCAN+rVV10 converged them, and any other method is a single point on those. This sort of step missed our check against measurements. Against 6 measured barriers to the desorption of H₂ from Si, Ge and diamond, and of HCl and HBr from Ge, with zero-point terms added and the lowest of our mechanisms for each, r²SCAN+rVV10 was off by 0.33 eV on average (15% of their mean size), and too high in 4. On the same structures the error was 0.34 eV (15%) in HSE06-D3(BJ), 0.43 eV (19%) in rev-vdW-DF2, 0.49 eV (21%) in RPBE. Of 8 differences over 0.3 eV between those cases, r²SCAN+rVV10 had the right sign in 8, and was off by 0.63 eV (39%) on average. Most of the references rest on desorption peaks with an assumed prefactor, and are uncertain by about 15%. The largest misses, on diamond, are each for one mechanism. RPBE has no dispersion term, so can put a state that dispersion binds, as it does a large adsorbed molecule, far too high. The methods' agreement is therefore also counted without it."}, {"for": ["at the two atoms of one dimer (Si–Br and Ge–H)"], "about": "Plane-wave PAW DFT on slabs in the DFT code, with no zero-point terms. A learned potential proposed the structures, r²SCAN+rVV10 converged them, and any other method is a single point on those. This sort of step missed our check against measurements. Against 6 measured barriers to the desorption of H₂ from Si, Ge and diamond, and of HCl and HBr from Ge, with zero-point terms added and the lowest of our mechanisms for each, r²SCAN+rVV10 was off by 0.33 eV on average (15% of their mean size), and too high in 4. On the same structures the error was 0.34 eV (15%) in HSE06-D3(BJ), 0.43 eV (19%) in rev-vdW-DF2, 0.49 eV (21%) in RPBE. Of 8 differences over 0.3 eV between those cases, r²SCAN+rVV10 had the right sign in 8, and was off by 0.63 eV (39%) on average. Most of the references rest on desorption peaks with an assumed prefactor, and are uncertain by about 15%. The largest misses, on diamond, are each for one mechanism. RPBE has no dispersion term, so can put a state that dispersion binds, as it does a large adsorbed molecule, far too high. The methods' agreement is therefore also counted without it. A value “on a cluster” is a hybrid's on the slab, corrected to the named method on a cluster that is cut from it, and so isn't independent of that hybrid's."}], "members": [{"member": "at neighbouring atoms of two dimers in one row (Si–Br and Ge–H)", "r²SCAN+rVV10": 2.94, "HSE06-D3(BJ)": 3.0, "rev-vdW-DF2": 2.81, "RPBE": 2.44}, {"member": "at the two atoms of one dimer (Si–Br and Ge–H)", "r²SCAN+rVV10": 2.77, "CCSD(T) on a cluster": 2.8, "HSE06-D3(BJ)": 2.78, "rev-vdW-DF2": 2.45, "RPBE": 2.09, "ωB97M-V": 2.88}], "agreement": {"margin": 0.03, "all methods but RPBE and CCSD(T) on a cluster": {"on_each_member's_sign": {"agree": 2, "disagree": 0}, "on_each_pair's_order": {"agree": 1, "disagree": 0}}, "all methods": {"on_each_member's_sign": {"agree": 2, "disagree": 0}, "on_each_pair's_order": {"agree": 1, "disagree": 0}}, "HSE06-D3(BJ) against r²SCAN+rVV10": {"on_each_member's_sign": {"agree": 2, "disagree": 0}, "on_each_pair's_order": {"agree": 1, "disagree": 0}, "mean_difference": 0.035, "mean_absolute_difference_as_percent_of_the_mean_size": 1.2, "mean_absolute_difference_in_changes_between_members_as_percent_of_their_mean_size": 29.4}, "rev-vdW-DF2 against r²SCAN+rVV10": {"on_each_member's_sign": {"agree": 2, "disagree": 0}, "on_each_pair's_order": {"agree": 1, "disagree": 0}, "mean_difference": -0.225, "mean_absolute_difference_as_percent_of_the_mean_size": 7.9, "mean_absolute_difference_in_changes_between_members_as_percent_of_their_mean_size": 111.8}, "RPBE against r²SCAN+rVV10": {"on_each_member's_sign": {"agree": 2, "disagree": 0}, "on_each_pair's_order": {"agree": 1, "disagree": 0}, "mean_difference": -0.59, "mean_absolute_difference_as_percent_of_the_mean_size": 20.7, "mean_absolute_difference_in_changes_between_members_as_percent_of_their_mean_size": 105.9}}}]}